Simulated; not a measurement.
{"formula": "Rb2Li2ThO4", "space_group": "C2/m", "property": "relaxed structure and formation energy", "method": {"name": "r²SCAN", "program": "our DFT code", "known_error": "On oxides and halides in our tests, it missed measured formation enthalpies by 0.07 eV per atom and volumes by 1% on average. Its competing phases and elements may have used any of our builds. Put on one zero, their energies agreed within 0.13 meV per atom in nine of ten, but about one magnetic run in fifty ended in another state."}, "notes": ["A learned potential took the relaxation's first steps, and DFT finished it. No distortion of lower symmetry was looked for, except any that an order of spins or orbitals brings, so the crystal may be unstable against one.", "The values with spin–orbit coupling rest on a further run, with no atom moved. All the others leave it out. In our tests on ThN and ThTe, the coupling raised the formation energy by 0.01 eV per atom in our DFT code, but by 0.06 and 0.03 in VASP.", "The hull is built from a list of measured and predicted phases of these elements, in the same method. Most of those were relaxed by a learned potential and then loosely by DFT, which in a few left the potential's cell as it was.", "In our tests the cohesive energies of Th to Cm missed by up to 1 eV per atom.", "A label such as O1 counts that element's sites, in the structure's order.", "The formation energy is relative to bcc Rb, bcc Li, fcc Th and O₂ molecules.", "Our list of phases has no other structure of this formula, so none was compared.", "Thorium has no stable isotope, so this crystal is radioactive.", "The gap in r²SCAN is typically 20 to 30% too narrow, by our tests.", "With spin–orbit coupling a gap in r²SCAN is usually too narrow, so it needn't be nearer the real one than the gap without."], "values": {"formation_energy_eV_per_atom": -2.475, "energy_above_hull_meV_per_atom": 17, "cohesive_energy_eV_per_atom": 4.91, "band_gap_eV": 4.28, "gap_is_direct": false, "least_direct_gap_eV": 4.38, "density_g_per_cm3": 5.5, "volume_Å3_per_atom": 16.13, "magnetic_order": "none", "formation_energy_with_spin_orbit_eV_per_atom": -2.477, "band_gap_with_spin_orbit_eV": 4.07, "least_direct_gap_with_spin_orbit_eV": 4.28, "dimensions_of_bonding": 3, "is_polar": false, "nearest_neighbours_Å": {"Li–O": 1.93, "Th–O": 2.3, "Rb–O": 2.94}, "neighbours": {"Rb": "7 O at 2.94 to 3.34 Å and 3 Li (1 at 2.99 and 2 at 3.14 Å) [1 more O at 3.50 Å]", "Li": "4 O (1 at 1.93, 1 at 2.02 and 2 at 2.04 Å) [LiO₄ tetrahedron, angles 99 to 125°]", "Th": "6 O (2 at 2.30 and 4 at 2.36 Å) [ThO₆ octahedron, angles 79 to 101°]", "O1": "3 Li (1 at 1.93 and 2 at 2.04 Å), 1 Th at 2.30 Å and 3 Rb (2 at 2.94 and 1 at 3.34 Å)", "O2": "1 Li at 2.02 Å, 2 Th at 2.36 Å and 4 Rb (2 at 3.09 and 2 at 3.17 Å)"}, "shortest_distances_of_other_pairs_Å": {"Li–Li": 2.41, "Li–Th": 3.02, "Rb–Rb": 3.41, "Th–Th": 3.62, "Rb–Th": 3.64}, "lowest_mixture_of_other_formulas": [{"formula": "Rb2ThO3", "space_group": "C2/m", "share_of_atoms": 0.667, "formation_energy_eV_per_atom": -2.747, "structure_is_by_analogy": true}, {"formula": "Li2O", "space_group": "Fm-3m", "share_of_atoms": 0.333, "formation_energy_eV_per_atom": -1.982, "structure_is_from": "the Materials Project"}], "energy_above_that_mixture_meV_per_atom": 17}, "structure": {"cell": {"a": 12.784, "b": 3.624, "c": 6.733, "beta": 111.45}, "sites": [["Rb", "4i", 0.1429, 0, 0.577], ["Li", "4i", 0.3153, 0, 0.0203], ["Th", "2a", 0, 0, 0], ["O", "4i", 0.1935, 0, 0.1246], ["O", "4i", 0.4797, 0, 0.2065]], "relaxed_in": "r²SCAN", "before_relaxation": {"source": "a calculated one from the Alexandria database", "space_group": "C2/m", "cell": {"a": 12.93, "b": 3.656, "c": 6.87, "beta": 112.04}, "sites": [["Rb", "4i", 0.1435, 0, 0.58], ["Li", "4i", 0.3165, 0, 0.0207], ["Th", "2a", 0, 0, 0], ["O", "4i", 0.1929, 0, 0.1235], ["O", "4i", 0.4819, 0, 0.2039]]}}, "notes_on_the_results": {"notes": ["Through its 4 O, Li shares edges with 2 Li and 2 Th, and corners with 2 Li (Li–O–Li 125°) and 1 Th. Through its 6 O, Th shares edges with 4 Li and 2 Th, and corners with 2 Li. That count leaves out Rb.", "No moments survive from a start with parallel spins.", "The band gap is indirect, from a point near k = (0.3, 0.4, −0.17) to Γ. The least direct gap lies at Γ. Here k is in the reciprocal axes of the conventional cell."]}, "run_times": {"relaxation_and_ground_state": ["The learned potential PET-MAD, first guess at the structure, which DFT may not use (9 atoms): 13 s on 4 vCPUs (AMD EPYC).", "Our DFT code, r²SCAN single point, 3 runs (9 atoms): from 7 s (48 k-points) to 16 s (64 k-points, spin-polarised) on 4 vCPUs (Intel Xeon), summing to 34 s.", "Our DFT code, r²SCAN relaxation (9 atoms, 64 k-points, 7 steps): 20 s on 4 vCPUs (Intel Xeon).", "Our DFT code, r²SCAN single point with band energies, 2 runs (9 atoms, 80 k-points): 13 s (bands at 141 k-points) and 15 s (bands at 48 k-points) on 4 vCPUs (Intel Xeon).", "Our DFT code, r²SCAN+SOC single point with band energies, 2 runs (9 atoms, 48 k-points): 6 s (bands at 12 k-points) and 13 s (with a search for the band edges over many further k-points) on 16 vCPUs (Intel Xeon).", "Together these used 11 vCPU-minutes."]}}